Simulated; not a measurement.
{"formula": "La3MgSn12", "space_group": "P4/mmm", "property": "optical response and colour of a metal", "method": {"name": "r²SCAN", "program": "dft", "known_error": "In our tests on 21 metals, its reflectance near 633 nm missed the measured one by 4 percentage points in the median, but by 19 to 28 in copper, TiN and AuAl₂, and in an earlier test by 38 in VN."}, "notes": ["The spectrum is that of independent particles, without local fields or spin–orbit coupling. The free electrons' damping isn't calculated, but taken as 0.1 eV. The transitions between bands are smeared by 0.1 eV, and their lifetimes, which would smooth peaks and dips, are left out.", "A reflectance is a flat surface's at normal incidence, and the colour is that of its mirror reflection in daylight. They and ε are means over polarisations. The film is free-standing and has that mean ε, and the sunlight is AM1.5G. The sphere is far smaller than the wavelength, and a value for a range is a mean over photon energy.", "r²SCAN misplaces the f levels of La, so the transitions from or to them are unreliable.", "The lowest plasmon is taken as the first energy at which ε₁ rises through zero with an ε₂ under 2, or under 5 if that zero is sharp. The strongest peak of energy loss can lie far higher. Over 8 eV ε₁ often grazes zero, so the plasmon can be many eV wide, and another zero could have counted. Its energy hasn't been tested against measurement.", "The remaining notes are on the crystal's structure and ground state.", "r²SCAN puts grey tin, the reference for Sn, about 0.1 eV per atom too far below white tin, the metal (against the real difference in Mehl et al., arXiv:2010.07168). So a metal's formation energy can be about 0.1 eV too high for each Sn atom, as our fit to measured intermetallics also finds, with a wide scatter. That changes its energy above the hull only where elemental Sn is a competing phase."], "structure": {"cell": {"a": 4.782, "c": 18.963}, "sites": [["La", "1a", 0, 0, 0], ["La", "2g", 0, 0, 0.2507], ["Mg", "1b", 0, 0, 0.5], ["Sn", "1c", 0.5, 0.5, 0], ["Sn", "1d", 0.5, 0.5, 0.5], ["Sn", "2h", 0.5, 0.5, 0.2547], ["Sn", "4i", 0, 0.5, 0.1267], ["Sn", "4i", 0, 0.5, 0.3844]], "relaxed_in": "r²SCAN", "starting_structure": "a calculated one from the Alexandria database"}, "values": {"unscreened_plasma_energy_of_free_electrons_eV": 5.53, "least_unscreened_plasma_energy_over_polarisations_eV": 5.48, "polarisation_of_plasmon_and_onset": "none, as they are those of the mean ε", "lowest_plasmon_eV": 13.36, "interband_onset_eV": null, "reflectance_percent": {"450 nm": 69, "550 nm": 74, "633 nm": 77, "650 nm": 77}, "permittivity_at_633_nm": {"ε1": -22, "ε2": 21}, "interband_ε2": {"0.5 eV": 119, "0.75 eV": 93, "1 eV": 69, "1.25 eV": 47, "1.5 eV": 33, "2 eV": 20, "3 eV": 12, "5 eV": 5.3}, "plasmonic_quality_−ε1/ε2_at_633_nm": 1.0, "colour_CIELAB": {"L*": 89, "a*": 0, "b*": 4, "C*": 4}, "sunlight_absorbed_by_an_opaque_piece_percent": 22, "daylight_through_a_10_nm_film_percent": 19, "width_of_hyperbolic_range_eV": 0.0, "absorption_of_a_small_sphere_in_water_um2_per_um3": {"400 to 700 nm": 12, "700 to 1350 nm": 2.1}, "mean_interband_ε2_from_800_to_2500_nm": 68}, "ground_state": {"method": "r²SCAN", "program": "dft", "energy_above_hull_meV_per_atom": 56, "magnetic_order": "none"}, "notes_on_the_results": {"notes": ["The free electrons' plasma energy is 5.53 eV (5.6 across c and 5.5 along c). With the transitions between bands, the lowest plasmon lies at 13.36 eV, where the mean ε₁ rises through zero and ε₂, with the free electrons' part, is 0.21.", "The mean ε₂ of the transitions between bands is already over 1 at 0.3 eV, the lowest energy that is looked at, so no onset is given. A clear window, in which it stays under 1 just above the plasmon, is looked for only where the plasmon lies under 5 eV.", "The absorption of a small sphere of it in water has no strong, clear peak between 0.5 and 5 eV, but rises to 88 μm² per μm³ by 5 eV. The sphere's plasmon needs ε₁ near −3.5 and a small ε₂."]}, "run_times": {"this_property": ["r²SCAN single point with independent-particle optics (16 atoms, 243 k-points, 264 bands, k·p interpolation between the k-points): 61 s on 16 vCPUs (AMD EPYC)."]}}